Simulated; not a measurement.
{"formula": "ZnSiN2", "space_group": "Pna2_1", "property": "an insulator's optical gap, which is its quasiparticle gap less the exciton's binding", "method": {"name": "G₀W₀ with the Wannier–Mott model, starting from the crystal as relaxed in r²SCAN", "program": "dft", "as_run": ["Optical gap by G₀W₀, with the Wannier–Mott model in place of the Bethe–Salpeter equation, in the DFT code, from r²SCAN's states on its structure from r²SCAN. Spin–orbit coupling, phonons and the ions' screening are left out. G₀W₀'s gap includes the effect of the self-energy's off-diagonal terms."], "by_quantity": ["optical gap: G₀W₀ and the Wannier–Mott model, for the lowest exciton, which may be dark or indirect; estimated for the indirect exciton, with the direct one at 5.54 eV, and with the binding by the Wannier–Mott model"], "in_general": "The lowest singlet exciton's binding energy is taken off G₀W₀'s gap from r²SCAN. Spin–orbit coupling, phonons and the ions' screening are left out. The result missed 45 measured optical gaps above 3 eV by 0.4 eV on average, against HSE06's 0.8. It averaged 0.3 eV too low above 5 eV. Those tests extrapolated the basis, where this calculation takes the DFT code's correction for it, and their errors needn't hold where compact d or f levels form a band edge. None of these tests had the self-energy's off-diagonal terms. The DFT code calculates the quasiparticle levels and solves the equation. Our own scripts extrapolate both in k-points, apply the DFT code's correction for the incomplete basis and the effect of its off-diagonal terms, subtract the binding from the gap, and use the Wannier–Mott formula for an exciton that is too wide.", "caveats": ["No parameter was fitted to measurement, but r²SCAN is G₀W₀'s usual start here because it came nearest to measured gaps in tests, which may have included this crystal."]}, "caution": "Some of these results are doubtful; see the notes after them.", "structure": {"cell": {"a": 5.235, "b": 6.254, "c": 5.022}, "sites": [["Zn", "4a", 0.0836, 0.1245, 0], ["Si", "4a", 0.0727, 0.6251, 0.001], ["N", "4a", 0.0555, 0.5988, 0.3469], ["N", "4a", 0.1077, 0.1519, 0.4055]], "relaxed_in": "r²SCAN", "starting_structure": "a calculated one from the Materials Project"}, "values": {"optical_gap_by_G₀W₀_and_the_Wannier–Mott_model_in_eV": "5.19 (estimated for the indirect exciton, with the direct one at 5.54 eV, and with the binding by the Wannier–Mott model)", "energy_of_the_lowest_direct_exciton_by_G₀W₀_and_the_Wannier–Mott_model_in_eV": 5.54, "excess_of_the_least_direct_gap_over_the_band_gap_by_G₀W₀_before_the_exciton_in_eV": 0.35, "binding_energy_of_the_exciton_that_the_optical_gap_counts_in_eV": "0.15 (by the Wannier–Mott model)", "band_gap_by_G₀W₀_before_the_exciton_in_eV": 5.34, "is_found_to_have_a_dark_or_weak_lowest_exciton_with_no_bright_line_within_0.4_eV_(counted_as_no_if_its_brightness_isn't_calculated)": false}, "notes_on_the_results": {"notes": ["Optical gap by G₀W₀, with the Wannier–Mott model in place of the Bethe–Salpeter equation, in the DFT code, from r²SCAN's states on its structure from r²SCAN. Spin–orbit coupling, phonons and the ions' screening are left out. G₀W₀'s gap includes the effect of the self-energy's off-diagonal terms.", "Band gap by G₀W₀: 5.34 eV, indirect, from the zone-boundary point k = (0, 0.5, 0.5) to Γ. The least direct gap is 5.69 eV, at Γ. Here k is in the reciprocal axes of the conventional cell. The band gap includes +0.25 eV from the DFT code's correction for its incomplete basis, and −0.06 eV from the self-energy's off-diagonal terms, which let the bands mix. The exciton's binding energy is calculated without either.", "The exciton is too wide for the equation's k-meshes, so its binding there isn't settled. The Wannier–Mott model stands in, with r²SCAN's masses and an electronic permittivity of 4.80 by perturbation theory. It gives a binding energy of 0.15 eV. The exciton's brightness isn't calculated.", "Optical gap: 5.19 eV, with a numerical error of about 0.26 eV. That error's share from the basis isn't measured for this crystal, but is taken as 40% of G₀W₀'s correction for it, and at least 0.25 eV. The optical gap is an estimate of the indirect exciton's energy. Only the direct exciton is calculated, which lies at 5.54 eV, and the indirect one is taken to be bound as strongly. Light makes an indirect exciton only with a phonon, so absorption begins weakly.", "Where r²SCAN mixes Zn's filled 3d levels into the valence top, the off-diagonal terms can undo part of that and raise the top, though no second code has checked by how much. Any remark on the bands' order is for the states before they mix.", "The compact d levels of Zn converge very slowly with the basis in GW, so where they form a band edge, the gap rests on the DFT code's correction for that basis, and may be off by a few tenths of an eV. But its accuracy isn't established for Zn, where the error may be larger.", "The self-energy's off-diagonal terms, which G₀W₀ usually leaves out, are included here."], "on_the_method": {"caveats": ["The exciton is too wide for the equation's k-meshes, so its binding there isn't settled. The Wannier–Mott model stands in, with r²SCAN's masses and an electronic permittivity of 4.80 by perturbation theory. It gives a binding energy of 0.15 eV.", "The optical gap is an estimate of the indirect exciton's energy.", "The compact d levels of Zn converge very slowly with the basis in GW, so where they form a band edge, the gap rests on the DFT code's correction for that basis, and may be off by a few tenths of an eV. But its accuracy isn't established for Zn, where the error may be larger.", "The self-energy's off-diagonal terms, which G₀W₀ usually leaves out, are included here."], "uncertainty_of_the_calculation": {"optical gap": "0.26 eV"}}}, "run_times": {"this_calculation": ["G₀W₀@r²SCAN quasiparticle energies with their ground state, 2 runs (16 atoms, 425 bands, 100 eV screening cutoff): 26 s (16 k-points) and 52 s (32 k-points) on 4 vCPUs (AMD EPYC).", "G₀W₀@r²SCAN quasiparticle energies without the basis correction, with their ground state (16 atoms, 32 k-points, 425 bands, 100 eV screening cutoff): 2.6 min on 4 vCPUs (Intel Xeon).", "G₀W₀@r²SCAN quasiparticle energies with the basis correction, with their ground state (16 atoms, 32 k-points, 281 bands, 101 eV screening cutoff): 2.9 min on 4 vCPUs (Intel Xeon).", "G₀W₀@r²SCAN quasiparticle energies with the basis correction and off-diagonal terms, with their ground state (16 atoms, 32 k-points, 281 bands, 101 eV screening cutoff): 5.3 min on 4 vCPUs (Intel Xeon).", "r²SCAN single point with band energies, 2 runs (16 atoms): 11 s (72 k-points, bands at 7 k-points) and 19 s (240 k-points, bands at 20 k-points) on 4 vCPUs (AMD EPYC).", "r²SCAN single point with band energies (16 atoms, 240 k-points, bands at 53 k-points): 14 s on 16 vCPUs (AMD EPYC).", "r²SCAN DFPT permittivity and Born charges with their ground state (16 atoms, 72 k-points, 288-point k-mesh for the field's response in a reduced basis, 640-point k-mesh for the sum of the electric susceptibility): 67 s on 16 vCPUs (AMD EPYC).", "BSE@r²SCAN singlet and triplet excitons with their ground state and RPA screening, 4 runs (16 atoms, 8 valence and 2 conduction bands, 132 empty bands in the screening, 50 eV screening cutoff): from 14 s (36 k-points) to 13 min (256 k-points) on 16 vCPUs, summing to 16 min.", "Together these used 5.4 vCPU-hours."]}}